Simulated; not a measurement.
{"film": "amorphous Ga₂O₃", "defect": "one H in an oxygen vacancy", "series": "Single H atoms in oxygen vacancies in amorphous Ga₂O₃, from site to site", "method": "Plane-wave PAW DFT in our DFT code, at the one k-point (¼, ¼, ¼) and at the film's own fixed lattice. r²SCAN found the structures, with the middle of a smooth cutoff at 330 eV in the searches and then at 540 eV. HSE06, DD-PBE0 and HISS are single points at those structures, at 510 eV. DD-PBE0 has 1/ε∞ = 0.307 of exact exchange, by the film's calculated ε∞, and HISS is a double range-separated hybrid. An even number of electrons was relaxed without spin, and then tested for a lower magnetic state in r²SCAN, but in the hybrids only at saddles with a narrow gap. \"HSE06, relaxed\" is no single point, but has each structure converged again in HSE06. At each charge DFT relaxed starting structures about the site, and for a full shell that stayed there a learned potential proposed more. The lowest form at the site was taken, which needn't be the lowest in the cell. Where hops were searched, it then settled, step by step, into any lower minimum that it reaches with its electrons kept, either over less than 0.2 eV or, if that minimum is no hop away, by a way no higher than its lowest hop. Values are for the settled form unless they say otherwise. Only forms with the H on metal were searched, and a hydroxyl beside trapped electrons may lie lower. Further electrons count as the defect's if a metal within 4.2 Å of the H has a good share of them, so their trap may be a new bond beside it. Some starts at −1 moved metals or an O by 1 to 3 Å to make room for one, and how fast such a form arises is unknown. The learned potential followed up only the first round of those starts, and only where that gave a new or lower form. A formation energy has the Fermi level at the conduction edge, counts O from ½O₂ and H from ½H₂ at rest, and has Kumagai and Oba's correction for a charge's images. A level (q/q′) is the Fermi level at which those charges tie. Levels are counted from the same method's conduction edge in the perfect cell, with its atoms at rest, so a negative one is in the gap and a positive one in the band. That edge is at Γ, from a 2×2×2 mesh. Electrons that spread over more than a quarter of the atoms are the band's, and give no value. Atoms' shares and charges, lengths and harmonic wavenumbers are r²SCAN's. A free energy adds the ideal gas and three modes for each atom that comes or goes, and no other change in the film's vibrations or edges. To see whether the glass itself had relaxed, each full shell's form was undone, with any missing O put back in the best of up to 25 holes. A form one hop away wasn't, and may include such a gain. It's the end of one of the lowest few hops, and others may end lower. In, Ga and Zn count as bonded to O within 2.65, 2.35 and 2.5 Å, and to H within 2.45, 2.2 and 2.25. A bond to O is broken or made if it passes that by 0.15 Å on both sides. Coordinates are in Å from the O, the vacant site, the H or the middle of two H.", "film's_making": "The film is modelled by 8 cubic, periodic and stoichiometric cells of 180 atoms, with no surface and no hydrogen of their own. A learned potential cooled each from a melt, at 10 K/ps from 1,900 to 700 K, at no pressure. r²SCAN relaxed the cells to zero pressure, though a cube keeps a shear stress of about 1 GPa, and aged them: it put a vacancy (neutral, and +2) or a proton at each O, or a hydride beside each metal atom, relaxed, undid that and relaxed again, and kept any form that was over 0.04 eV lower with no O–O or metal–metal bond. A wider search can still find lower ones. A sputtered or ALD film isn't made so, and its structure may differ.", "known_errors": "At 34 sites r²SCAN's search was repeated with twice the effort and another seed. Of their 60 forms, 49 kept their energy within 0.05 eV. Seven came out lower, by up to 0.4 eV (about 30% of r²SCAN's gap), and four higher, by up to 0.75. Forms in five compositions were relaxed again in cells eight times as large, in r²SCAN at the lower cutoff and with no new search. Some bare vacancies then gave their electrons to the band, and fell by 0.4 to 1.5 eV (30% of r²SCAN's gap or more), so the small cell can hold forms that a film wouldn't. They were all three neutral ones whose filled level lay within 0.3 eV of the conduction edge, three of 13 from there to 0.7, and seven of nine at +1 within 0.6, but none of 13 deeper forms. With electrons kept at the defect, 39 levels moved by 0.05 eV (root mean square; 4% of that gap), and 81 formation energies by 0.06, but 20 others, in which more than five atoms move over 0.5 Å, by 0.18 (15%). At the same structures, 16 r²SCAN levels differed in VASP by 0.04 eV, and 40 formation energies by 0.07 (root mean squares; 3 and 5% of the gap). From each method's conduction edge, 29 levels lay on average 0.57 eV higher in r²SCAN than in the RPA with G₀W₀'s edge, and 0.40 higher in HSE06 (19 and 14% of G₀W₀'s gap). DD-PBE0's and HISS's differed from the RPA's by 2 and 5% of it (root mean squares), though their gaps are 17% wider. Those tests were made before starts that rearrange the film were added at −1. With about twice the starts, that form's energy then stayed within 0.05 eV at 11 of 16 sites, fell at two, by up to 0.7 eV (about half of r²SCAN's gap), and rose at three, by up to 0.5. In cells eight times as large, 20 forms with two electrons trapped beside one H were relaxed again too. Five of the nine whose filled level lay over r²SCAN's conduction edge or within 0.3 eV of it gave them to the band, but none of 11 deeper ones. With their electrons kept, their levels moved by 0.05 eV (root mean square; 3% of r²SCAN's gap). ", "lab_check": "We found no measured thermodynamic level or formation energy of this defect in an amorphous film, so those and their trends with composition are unchecked. In crystalline ZnO, r²SCAN makes H on an O site a shallow donor, as is observed. Five of hydrogen's harmonic wavenumbers in crystalline ZnO and In₂O₃ were 5.3% from measured ones in r²SCAN (root mean square, with the stretches' anharmonicity taken out), which just misses our bar of 5%. This defect's two were 8% low and 5% high. HSE06's gap of amorphous InGaZnO₄ is 21% under measured ones, and DD-PBE0's and HISS's are 8 to 9% over.", "cell": {"atoms": "Ga72 O108", "side_Å": 12.91, "film's_density_g/cm³": 5.26}, "site": "cell 6, site 126 (Ga3), an O that was chosen at random, apart from its cell's others", "that_O_in_the_perfect_film": {"its_metals_(and_how_many_O_each_has)": "Ga at 1.79 Å (4 O), Ga at 1.86 Å (5 O), Ga at 1.98 Å (5 O)", "Bader_charge_e": -1.33, "electron's_potential_energy_over_the_mean_at_O_eV": 0.13, "atoms_within_3.5_Å_xyz": "O 0.00 0.00 0.00; Ga -0.09 -0.44 1.73; Ga 1.12 1.30 -0.72; Ga -0.33 -1.29 -1.46; O 1.03 -0.26 -2.19; O -2.19 -1.18 -1.06; O -1.96 -0.36 1.97; O 0.56 2.71 0.61; Ga -2.92 -0.23 0.39; O 0.54 -2.12 2.00; O 0.66 0.90 2.76; O 0.58 -2.80 -0.84; O -2.86 1.48 -0.31; O 3.02 1.11 -0.56; O 0.73 2.35 -2.15"}, "cell's_gap_eV": {"r²SCAN": 2.29, "HSE06": 3.44, "DD-PBE0": 4.73, "HISS": 4.48, "HSE06, relaxed": 3.45}, "calculated_static_permittivity_in_the_correction": 11.1, "charges": [{"charge": "+1", "starting_structures": "23", "hydrogen_is": "H on metal", "hydrogen": [{"nearest_O_Å": 2.23, "its_metals": "Ga at 1.58 Å (3 O), Ga at 1.81 Å (4 O)", "Bader_charge_e": -0.46}], "from_the_chosen_site_Å": 0.41, "film's_change": {"furthest_move": "O by 0.39 Å"}, "atoms_within_3.5_Å_xyz": "H 0.00 0.00 0.00; Ga -0.35 -0.44 1.48; Ga 0.80 1.33 -0.94; O 0.38 -0.19 -2.19; Ga -0.80 -1.56 -1.87; O 0.12 2.61 0.35; O 0.33 0.91 2.54; O 0.20 -2.15 1.77; O -2.22 -0.35 1.68; O 2.66 1.06 -0.75; O 0.23 -2.86 -1.05; O -2.51 -1.21 -1.26; Ga -3.31 -0.24 0.19; O 0.46 2.33 -2.41", "H's_wavenumbers_cm⁻¹": [1979, 867, 524], "formation_energy_eV": {"r²SCAN": 3.96, "HSE06": 4.11, "DD-PBE0": 4.71, "HISS": 4.77, "HSE06, relaxed": 4.18}, "of_which_the_images'_correction_in_r²SCAN_eV": 0.14, "to_add_for_a_free_energy_eV": {"for its O, against 0.2 bar of O₂": {"100 °C": -0.41}, "for its H, against 0.05 bar of H₂": {"100 °C": 0.32, "250 °C": 0.44}, "note": "Those two gases can't be in equilibrium together. In H₂, water sets a far lower potential for O, which wasn't calculated."}}, {"charge": "0", "starting_structures": "11, of which 9 gave electrons to the conduction band", "hydrogen_is": "H on metal", "hydrogen": [{"nearest_O_Å": 2.368, "its_metals": "Ga at 1.70 Å (4 O), Ga at 1.71 Å (2 O)", "Bader_charge_e": -0.45}], "trapped_electrons": {"of_the_highest_filled_level": "Ga with 2 O has 43% (and gains 0.69 e)"}, "from_the_chosen_site_Å": 0.67, "film's_change": {"furthest_move": "Ga by 1.45 Å", "move_over_0.5_Å": "1 Ga and 1 O", "bonds_broken": "2 Ga–O"}, "trapped_electrons'_Kohn–Sham_level_eV": {"r²SCAN": -0.56, "HSE06": -1.18, "DD-PBE0": -2.32, "HISS": -1.83, "HSE06, relaxed": -1.32}, "formation_energy_eV": {"r²SCAN": 5.58, "HSE06": 5.48, "DD-PBE0": 5.54, "HISS": 5.72, "HSE06, relaxed": 5.48}}, {"charge": "−1", "starting_structures": "60, of which 19 gave electrons to the conduction band, 3 trapped their charge elsewhere in the film and 5 went to another place or bonding", "hydrogen_is": "H on metal", "hydrogen": [{"nearest_O_Å": 2.358, "its_metals": "Ga at 1.57 Å (4 O), Ga at 2.07 Å (3 O)", "Bader_charge_e": -0.43}], "trapped_electrons": {"of_the_highest_filled_level": "Ga with 3 O has 22% (and gains 0.74 e), Ga with 3 O has 18% (and gains 0.49 e)", "closest_of_those_metals": "Ga–Ga at 2.49 Å, against 3.32 in the perfect film"}, "from_the_chosen_site_Å": 1.76, "film's_change": {"furthest_move": "O by 0.52 Å", "move_over_0.5_Å": "1 O", "bonds_broken": "1 Ga–O"}, "atoms_within_3.5_Å_xyz": "H 0.00 0.00 0.00; Ga -0.15 0.93 -1.25; Ga -1.70 -0.94 0.70; O -1.11 0.33 2.05; O 1.81 0.88 -1.42; O -1.10 2.30 0.02; O -0.77 -0.54 -2.56; Ga 2.65 0.91 0.26; O 2.73 -1.05 0.56; Ga -1.98 -1.65 -1.67; O -1.02 -2.58 1.39; Ga -1.63 2.11 1.76; O 1.69 -2.15 -1.73; O -0.58 1.98 -2.68; O 2.48 0.87 2.15; Ga 2.39 -0.57 -2.40", "H's_wavenumbers_cm⁻¹": [1838, 890, 728], "trapped_electrons'_Kohn–Sham_level_eV": {"r²SCAN": -0.71, "HSE06": -1.41, "DD-PBE0": -2.53, "HISS": -2.03, "HSE06, relaxed": -1.56}, "formation_energy_eV": {"r²SCAN": 5.11, "HSE06": 4.67, "DD-PBE0": 4.2, "HISS": 4.57, "HSE06, relaxed": 4.63}, "of_which_the_images'_correction_in_r²SCAN_eV": 0.11, "to_add_for_a_free_energy_eV": {"for its O, against 0.2 bar of O₂": {"100 °C": -0.41}, "for its H, against 0.05 bar of H₂": {"100 °C": 0.33}, "note": "Those two gases can't be in equilibrium together. In H₂, water sets a far lower potential for O, which wasn't calculated."}}], "level_(+1/−1)_from_the_conduction_edge_eV": {"r²SCAN": 0.58, "HSE06": 0.28, "DD-PBE0": -0.25, "HISS": -0.1, "HSE06, relaxed": 0.23}, "stable_charge_at_the_conduction_edge,_before_any_hop": {"r²SCAN": "+1", "HSE06": "+1", "DD-PBE0": "−1", "HISS": "−1", "HSE06, relaxed": "+1"}, "those_methods_agree_on_it": false, "formation_energy_of_this_site's_vacancy_with_no_H,_before_any_settling_elsewhere,_by_charge_eV": {"+2": {"r²SCAN": 5.92, "HSE06": 6.21, "DD-PBE0": 7.34, "HISS": 7.25, "HSE06, relaxed": 6.35}, "0": {"r²SCAN": 3.66, "HSE06": 3.52, "DD-PBE0": 3.65, "HISS": 3.96, "HSE06, relaxed": 3.54}}, "energy_of_filling_it_from_H₂,_for_each_H,_with_electrons_at_the_conduction_edge_eV": {"from charge 0 to +1": {"r²SCAN": 0.29, "HSE06": 0.59, "DD-PBE0": 1.06, "HISS": 0.81, "HSE06, relaxed": 0.64}, "from charge +2 to +1": {"r²SCAN": -1.96, "HSE06": -2.11, "DD-PBE0": -2.63, "HISS": -2.48, "HSE06, relaxed": -2.17}}, "notes": ["At charge 0, in r²SCAN, the highest filled level lies over the conduction edge or within 0.6 eV of it, so in a larger cell the band may take its electrons.", "At charge −1, a start whose charge was trapped further off, and so doesn't count as this defect's, lay 0.4 eV lower in the search.", "At charge −1, a start in which the vacancy or its H went to another place or bonding lay 0.4 eV lower in the search."], "note_on_the_runs": "A run of rough relaxations has up to four, with the time of all and the steps of the longest.", "run_times": ["rough r²SCAN relaxations of a search, in our DFT code, 14 runs (180 atoms): 62 to 476 s each on 8 vCPUs (AMD EPYC, Intel Xeon).", "relaxations with a learned potential, and not DFT, 2 runs (180 atoms): 7 to 8 s each on one shared H100.", "rough r²SCAN relaxations of a search, in our DFT code, 24 runs (180 atoms): 263 to 2,938 s each on 4 vCPUs (AMD EPYC, Intel Xeon).", "r²SCAN relaxation and single point, in our DFT code, 4 runs (180 atoms): 242 to 392 s each on 8 vCPUs (AMD EPYC, Intel Xeon).", "single points in HSE06, DD-PBE0, HISS, with the search for lower states, in our DFT code, 2 runs (180 atoms): 35 to 54 s each on one H200.", "HSE06 relaxation and single point, in our DFT code, 2 runs (180 atoms): 22 to 27 s each on one H200.", "r²SCAN force constants by finite differences, in our DFT code, 3 runs (180 atoms): 267 to 574 s each on 8 vCPUs (AMD EPYC, Intel Xeon).", "single points in HSE06, DD-PBE0, HISS, with the search for lower states, in our DFT code, 2 runs (180 atoms): 43 to 137 s each on one H100.", "HSE06 relaxation and single point, in our DFT code, 2 runs (180 atoms): 33 to 63 s each on one H100.", "the molecule O₂ in each method, in our DFT code (2 atoms): 46 s on one H200.", "the molecule H₂ in each method, in our DFT code (2 atoms): 47 s on one H200.", "single points in r²SCAN, HSE06, DD-PBE0, HISS, with the search for lower states, in our DFT code (180 atoms): 147 s on one H200.", "single points in HSE06, with the search for lower states, in our DFT code (180 atoms): 38 s on one H200."]}